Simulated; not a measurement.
{"material": "P6₃/mmc Ti₃AlC₂(0001) on P2₁/m ZrTe₃(001)", "family": "joints between two conductors", "design": {"substrate": "ZrTe3", "film": "Ti3AlC2", "fit": 1}, "method": "One abrupt interface between two stoichiometric slabs in vacuum, at 0 K, with the film strained to the substrate. Indices are on the axes of each space group's standard setting. Each crystal was relaxed beforehand in r²SCAN+rVV10 in VASP. The learned potential PET-MAD ranked its faces and endings, and with D3 chose the arrangement, and but for magnetic metals and some other magnets set the film's thinning and inner displacements and each slab's far face, which DFT holds as they are. r²SCAN+rVV10 in our DFT code (PAW, 480 eV, dipole correction) relaxed up to 6 Å on each side of the interface, and the same atoms of each slab alone, for up to three pairs of endings. The values are those of the pair with the highest work of separation less the cost of its two cuts, which is the potential's less what the bare slabs gain in DFT.", "check_against_measurements": {"summary": "The works were compared with published values for 30 pairs. The 6 pairs of solid elements, whose values rest on estimated surface energies, were 0.27 J/m² off (root mean square), but the 24 of a metal on a carbide, nitride or boride, mostly measured as liquid drops and then raised by 28% (the median by which the solid metals' calculated surface energies exceed their liquids' measured surface tensions), were 1.3 J/m² too high on average, and their differences hardly beat predicting none (1.15 against 1.26 J/m²). The work functions of 41 faces, nearly all of elements, were 0.31 eV off, and 0.11 eV too low on average. Works between other compounds, and the distance, are unchecked. About a fifth of the library was added after this comparison: most of its magnets, ordered alloys and semimetals, every crystal of over 24 atoms, and those with Pr, Nd or a noble gas.", "properties": {"work of separation": {"bar": "missed, with an error in a change of 1.18 J/m², against a bar of 0.45 and 1.44 for predicting no change", "least_change_taken_as_resolved": "1.45 J/m²"}, "contact potential": {"bar": "missed, with an error in a change of 0.41 eV, against a bar of 0.30 and 0.82 for predicting no change", "least_change_taken_as_resolved": "0.45 eV"}}}, "warnings": ["Nothing tests how far the two crystals would react in time, or whether this interface could be grown. Other faces, endings or oxygen contents can give very different values."], "caution": "Some of these results are doubtful; see the notes after them.", "substrate": {"formula": "ZrTe3", "space_group": "P2_1/m", "lattice_lengths_A": [5.916, 3.972, 10.22], "face": "(001)", "cells_in_the_ending": 1, "outer_planes_before_relaxing": "Te₂, Zr at 1.7 Å, Te at 2.9 Å", "on_the_relaxed_bare_face": "each element's outermost atom lies at a depth of 0.0 Å for Te and 1.7 Å for Zr", "bare_work_function_eV": 4.88}, "film": {"formula": "Ti3AlC2", "space_group": "P6_3/mmc", "lattice_lengths_A": [3.067, 3.067, 18.604], "face": "(0001)", "cells_in_the_ending": 1, "outer_planes_before_relaxing": "Ti, C at 1.1 Å, Ti at 2.4 Å", "on_the_relaxed_bare_face": "each element's outermost atom lies at a depth of 0.0 Å for Ti, 1.1 Å for C and 7.1 Å for Al", "note": "The lattice lengths are the unstrained crystal's, and the bare levels the strained film's.", "bare_work_function_eV": 4.86}, "fit": "12 cells of Ti₃AlC₂(0001) on 4 of ZrTe₃(001), with [11-20] along [100], in 94.0 Å² and 208 atoms; the film is strained by −0.3% and −3.5% in the plane and +1.2% along its normal", "values": {"work_of_separation_J_per_m2": 2.52, "shortest_distance_across_A": 2.71, "contact_potential_eV": -0.02}, "standard_errors": {}, "definitions": {"work_of_separation_J_per_m2": "The energy to part the interface into two relaxed slabs, with the film still strained.", "shortest_distance_across_A": "The shortest distance between an atom of the substrate and one of the film.", "contact_potential_eV": "The film's work function less the substrate's, on the bare faces that join."}, "search": ["the learned potential PET-MAD, with D3's dispersion, relaxed 32 placings of 2 pairs of endings, and has a work of separation of 2.94 J/m² for this one", "ZrTe₃ ends, before relaxing and in one cell of its face, in Te₂, Zr at 1.7 Å, Te at 2.9 Å", "Ti₃AlC₂ ends, before relaxing and in one cell of its face, in Ti, C at 1.1 Å, Ti at 2.4 Å"], "other_endings": [], "bonding": "shortest distance across 2.71 Å (Ti–Te, the film's atom first); contacts within 1.17 times their covalent radii and 0.7 Å of both atoms' shortest: Ti–Te 25.5 per nm² at 2.71–3.23 Å", "structure": {"cell_A": [[0.0, 5.916, 0.0], [-15.887, 0.0, 0.0], [0.0, 0.0, 50.4]], "symbols": "Te Te Zr Te Te Zr Te Te Te Te Zr Te Te Zr Te Te Te Te Zr Te Te Zr Te Te Te Te Zr Te Te Zr Te Te Te Te Zr Te Te Zr Te Te Te Te Zr Te Te Zr Te Te Te Te Zr Te Te Zr Te Te Te Te Zr Te Te Zr Te Te Al Ti C Ti C Ti Al Ti C Ti C Ti Al Ti C Ti C Ti Al Ti C Ti C Ti Al Ti C Ti C Ti Al Ti C Ti C Ti Al Ti C Ti C Ti Al Ti C Ti C Ti Al Ti C Ti C Ti Al Ti C Ti C Ti Al Ti C Ti C Ti Al Ti C Ti C Ti Al Ti C Ti C Ti Al Ti C Ti C Ti Al Ti C Ti C Ti Al Ti C Ti C Ti Al Ti C Ti C Ti Al Ti C Ti C Ti Al Ti C Ti C Ti Al Ti C Ti C Ti Al Ti C Ti C Ti Al Ti C Ti C Ti Al Ti C Ti C Ti Al Ti C Ti C Ti", "substrate_atoms": 64, "positions_from_the_learned_potential_A": [[-10.92, 1.0, 7.35], [-10.92, 3.79, 7.4], [-8.94, 2.37, 9.07], [-8.94, 5.34, 10.22], [-10.92, 2.37, 11.27], [-10.92, 5.33, 12.41], [-8.94, 3.91, 14.08], [-8.94, 0.79, 14.15], [-10.92, 2.37, 17.45], [-10.92, 5.16, 17.52], [-8.94, 3.75, 19.19], [-9.13, 0.79, 20.28], [-10.91, 3.74, 21.49], [-10.87, 0.77, 22.66], [-8.67, 5.19, 24.25], [-8.66, 2.27, 24.26], [-6.95, 1.0, 7.35], [-6.95, 3.79, 7.4], [-4.96, 2.37, 9.07], [-4.96, 5.34, 10.22], [-6.95, 2.37, 11.27], [-6.95, 5.33, 12.41], [-4.96, 3.91, 14.08], [-4.96, 0.79, 14.15], [-6.95, 2.37, 17.45], [-6.95, 5.16, 17.52], [-4.96, 3.75, 19.19], [-4.94, 0.79, 20.32], [-6.94, 3.74, 21.36], [-7.15, 0.78, 22.24], [-4.92, 0.76, 24.31], [-5.18, 3.72, 24.48], [-2.98, 1.0, 7.35], [-2.98, 3.79, 7.4], [-0.99, 2.37, 9.07], [-0.99, 5.34, 10.22], [-2.98, 2.37, 11.27], [-2.98, 5.33, 12.41], [-0.99, 3.91, 14.08], [-0.99, 0.79, 14.15], [-2.98, 2.37, 17.45], [-2.98, 5.16, 17.52], [-0.99, 3.75, 19.19], [-0.83, 0.79, 20.23], [-3.02, 3.73, 21.43], [-2.72, 0.75, 22.27], [-1.11, 5.19, 24.27], [-1.12, 2.25, 24.27], [-14.89, 1.0, 7.35], [-14.89, 3.79, 7.4], [-12.91, 2.37, 9.07], [-12.91, 5.34, 10.22], [-14.89, 2.37, 11.27], [-14.89, 5.33, 12.41], [-12.91, 3.91, 14.08], [-12.91, 0.79, 14.15], [-14.89, 2.37, 17.45], [-14.89, 5.16, 17.52], [-12.91, 3.75, 19.19], [-12.89, 0.78, 20.47], [-14.91, 3.73, 21.43], [-14.98, 0.77, 22.56], [-13.0, 5.19, 24.31], [-13.0, 2.25, 24.31], [-0.14, 3.72, 43.05], [-1.88, 3.72, 40.79], [-0.99, 2.24, 39.68], [-0.11, 3.72, 38.39], [-1.87, 3.72, 37.09], [-0.98, 2.24, 35.98], [-0.09, 3.72, 33.69], [-0.98, 2.24, 31.4], [-1.86, 3.72, 30.31], [-0.1, 3.72, 28.98], [-0.98, 2.24, 27.7], [-1.87, 3.72, 26.61], [-2.79, 5.2, 43.05], [-4.53, 5.19, 40.79], [-3.64, 3.71, 39.68], [-2.76, 5.19, 38.39], [-4.52, 5.2, 37.09], [-3.63, 3.72, 35.98], [-2.74, 5.2, 33.69], [-3.63, 3.72, 31.4], [-4.52, 5.2, 30.3], [-2.74, 5.2, 29.02], [-3.62, 3.72, 27.73], [-4.52, 5.2, 26.67], [-0.14, 0.76, 43.05], [-1.88, 0.76, 40.79], [-0.99, 5.19, 39.68], [-0.11, 0.76, 38.39], [-1.87, 0.76, 37.09], [-0.98, 5.2, 35.98], [-0.09, 0.76, 33.69], [-0.98, 5.2, 31.4], [-1.86, 0.76, 30.31], [-0.09, 0.76, 28.98], [-0.98, 5.2, 27.7], [-1.88, 0.76, 26.62], [-2.79, 2.24, 43.05], [-4.53, 2.24, 40.79], [-3.64, 0.76, 39.68], [-2.76, 2.24, 38.39], [-4.52, 2.24, 37.09], [-3.63, 0.76, 35.98], [-2.74, 2.24, 33.69], [-3.63, 0.76, 31.4], [-4.52, 2.24, 30.3], [-2.74, 2.24, 29.01], [-3.62, 0.76, 27.74], [-4.52, 2.24, 26.67], [-5.43, 3.72, 43.05], [-7.18, 3.72, 40.79], [-6.29, 2.24, 39.68], [-5.41, 3.72, 38.39], [-7.17, 3.72, 37.09], [-6.28, 2.24, 35.98], [-5.38, 3.72, 33.69], [-6.28, 2.24, 31.4], [-7.17, 3.72, 30.3], [-5.42, 3.72, 29.01], [-6.29, 2.23, 27.66], [-7.17, 3.72, 26.56], [-8.08, 5.2, 43.05], [-9.83, 5.19, 40.79], [-8.94, 3.71, 39.68], [-8.05, 5.19, 38.39], [-9.81, 5.2, 37.09], [-8.92, 3.72, 35.98], [-8.03, 5.2, 33.69], [-8.92, 3.72, 31.4], [-9.81, 5.2, 30.31], [-8.04, 5.2, 28.99], [-8.94, 3.72, 27.69], [-9.86, 5.2, 26.68], [-5.43, 0.76, 43.05], [-7.18, 0.76, 40.79], [-6.29, 5.19, 39.68], [-5.41, 0.76, 38.39], [-7.17, 0.76, 37.09], [-6.28, 5.2, 35.98], [-5.38, 0.76, 33.69], [-6.28, 5.2, 31.4], [-7.17, 0.76, 30.3], [-5.42, 0.76, 29.0], [-6.29, 5.2, 27.66], [-7.2, 0.76, 26.53], [-8.08, 2.24, 43.05], [-9.83, 2.24, 40.79], [-8.94, 0.76, 39.68], [-8.05, 2.24, 38.39], [-9.81, 2.24, 37.09], [-8.92, 0.76, 35.98], [-8.03, 2.24, 33.69], [-8.92, 0.76, 31.4], [-9.81, 2.24, 30.31], [-8.04, 2.24, 28.99], [-8.93, 0.76, 27.69], [-9.86, 2.24, 26.68], [-10.73, 3.72, 43.05], [-12.47, 3.72, 40.79], [-11.58, 2.24, 39.68], [-10.7, 3.72, 38.39], [-12.46, 3.72, 37.09], [-11.57, 2.24, 35.98], [-10.68, 3.72, 33.69], [-11.57, 2.24, 31.4], [-12.47, 3.72, 30.3], [-10.71, 3.72, 29.02], [-11.6, 2.24, 27.74], [-12.49, 3.72, 26.65], [-13.38, 5.2, 43.05], [-15.12, 5.19, 40.79], [-14.23, 3.71, 39.68], [-13.35, 5.19, 38.39], [-15.11, 5.2, 37.09], [-14.22, 3.72, 35.98], [-13.33, 5.2, 33.69], [-14.22, 3.72, 31.4], [-15.11, 5.2, 30.3], [-13.37, 5.2, 29.0], [-14.25, 3.72, 27.64], [-15.12, 5.21, 26.54], [-10.73, 0.76, 43.05], [-12.47, 0.76, 40.79], [-11.58, 5.19, 39.68], [-10.7, 0.76, 38.39], [-12.46, 0.76, 37.09], [-11.57, 5.2, 35.98], [-10.68, 0.76, 33.69], [-11.57, 5.2, 31.4], [-12.47, 0.76, 30.3], [-10.7, 0.76, 29.03], [-11.6, 5.19, 27.74], [-12.45, 0.76, 26.64], [-13.38, 2.24, 43.05], [-15.12, 2.24, 40.79], [-14.23, 0.76, 39.68], [-13.35, 2.24, 38.39], [-15.11, 2.24, 37.09], [-14.22, 0.76, 35.98], [-13.33, 2.24, 33.69], [-14.22, 0.76, 31.4], [-15.11, 2.24, 30.3], [-13.37, 2.24, 29.0], [-14.23, 0.76, 27.64], [-15.12, 2.23, 26.54]], "relaxed_positions_A": [[-10.92, 1.0, 7.35], [-10.92, 3.79, 7.4], [-8.94, 2.37, 9.07], [-8.94, 5.34, 10.22], [-10.92, 2.37, 11.27], [-10.92, 5.33, 12.41], [-8.94, 3.91, 14.08], [-8.94, 0.79, 14.15], [-10.92, 2.37, 17.45], [-10.92, 5.16, 17.52], [-8.94, 3.75, 19.19], [-9.09, 0.79, 20.3], [-10.89, 3.74, 21.49], [-10.84, 0.77, 22.7], [-8.59, 5.19, 24.23], [-8.59, 2.27, 24.23], [-6.95, 1.0, 7.35], [-6.95, 3.79, 7.4], [-4.96, 2.37, 9.07], [-4.96, 5.34, 10.22], [-6.95, 2.37, 11.27], [-6.95, 5.33, 12.41], [-4.96, 3.91, 14.08], [-4.96, 0.79, 14.15], [-6.95, 2.37, 17.45], [-6.95, 5.16, 17.52], [-4.96, 3.75, 19.19], [-4.92, 0.79, 20.28], [-6.92, 3.74, 21.35], [-7.08, 0.77, 22.24], [-4.88, 0.77, 24.32], [-5.21, 3.72, 24.5], [-2.98, 1.0, 7.35], [-2.98, 3.79, 7.4], [-0.99, 2.37, 9.07], [-0.99, 5.34, 10.22], [-2.98, 2.37, 11.27], [-2.98, 5.33, 12.41], [-0.99, 3.91, 14.08], [-0.99, 0.79, 14.15], [-2.98, 2.37, 17.45], [-2.98, 5.16, 17.52], [-0.99, 3.75, 19.19], [-0.83, 0.79, 20.24], [-3.03, 3.74, 21.43], [-2.74, 0.77, 22.25], [-1.15, 5.2, 24.24], [-1.15, 2.26, 24.23], [-14.89, 1.0, 7.35], [-14.89, 3.79, 7.4], [-12.91, 2.37, 9.07], [-12.91, 5.34, 10.22], [-14.89, 2.37, 11.27], [-14.89, 5.33, 12.41], [-12.91, 3.91, 14.08], [-12.91, 0.79, 14.15], [-14.89, 2.37, 17.45], [-14.89, 5.16, 17.52], [-12.91, 3.75, 19.19], [-12.87, 0.78, 20.48], [-14.9, 3.74, 21.42], [-14.94, 0.78, 22.57], [-12.99, 5.2, 24.31], [-12.98, 2.26, 24.31], [-0.17, 3.72, 43.03], [-1.91, 3.72, 40.77], [-1.02, 2.24, 39.66], [-0.14, 3.72, 38.37], [-1.9, 3.72, 37.07], [-1.01, 2.24, 35.97], [-0.12, 3.72, 33.67], [-1.01, 2.24, 31.38], [-1.9, 3.72, 30.29], [-0.13, 3.72, 28.98], [-1.01, 2.24, 27.69], [-1.89, 3.72, 26.61], [-2.81, 5.2, 43.03], [-4.56, 5.2, 40.77], [-3.67, 3.72, 39.66], [-2.79, 5.2, 38.37], [-4.55, 5.2, 37.07], [-3.66, 3.72, 35.97], [-2.77, 5.2, 33.67], [-3.66, 3.72, 31.38], [-4.55, 5.2, 30.29], [-2.77, 5.2, 29.0], [-3.64, 3.72, 27.72], [-4.54, 5.2, 26.67], [-0.17, 0.77, 43.03], [-1.91, 0.76, 40.77], [-1.02, 5.2, 39.66], [-0.14, 0.76, 38.37], [-1.9, 0.76, 37.07], [-1.01, 5.2, 35.97], [-0.12, 0.77, 33.67], [-1.01, 5.2, 31.38], [-1.9, 0.77, 30.29], [-0.13, 0.77, 28.97], [-1.01, 5.21, 27.69], [-1.91, 0.77, 26.6], [-2.81, 2.24, 43.03], [-4.56, 2.24, 40.77], [-3.67, 0.76, 39.66], [-2.79, 2.24, 38.37], [-4.55, 2.24, 37.07], [-3.66, 0.76, 35.97], [-2.77, 2.24, 33.67], [-3.66, 0.77, 31.38], [-4.55, 2.24, 30.29], [-2.77, 2.24, 29.0], [-3.65, 0.77, 27.72], [-4.54, 2.25, 26.67], [-5.46, 3.72, 43.03], [-7.21, 3.72, 40.77], [-6.32, 2.24, 39.66], [-5.44, 3.72, 38.37], [-7.2, 3.72, 37.07], [-6.31, 2.24, 35.97], [-5.41, 3.72, 33.67], [-6.31, 2.24, 31.38], [-7.2, 3.72, 30.28], [-5.45, 3.72, 29.0], [-6.32, 2.24, 27.66], [-7.2, 3.72, 26.55], [-8.11, 5.2, 43.03], [-9.85, 5.2, 40.77], [-8.97, 3.72, 39.66], [-8.08, 5.2, 38.37], [-9.84, 5.2, 37.07], [-8.95, 3.72, 35.97], [-8.06, 5.2, 33.67], [-8.95, 3.72, 31.38], [-9.84, 5.2, 30.29], [-8.07, 5.2, 28.97], [-8.98, 3.72, 27.66], [-9.9, 5.2, 26.63], [-5.46, 0.77, 43.03], [-7.21, 0.76, 40.77], [-6.32, 5.2, 39.66], [-5.44, 0.76, 38.37], [-7.2, 0.76, 37.07], [-6.31, 5.2, 35.97], [-5.41, 0.77, 33.67], [-6.31, 5.2, 31.38], [-7.2, 0.77, 30.27], [-5.45, 0.77, 29.0], [-6.32, 5.21, 27.66], [-7.22, 0.76, 26.54], [-8.11, 2.24, 43.03], [-9.85, 2.24, 40.77], [-8.97, 0.76, 39.66], [-8.08, 2.24, 38.37], [-9.84, 2.24, 37.07], [-8.95, 0.76, 35.97], [-8.06, 2.24, 33.67], [-8.95, 0.77, 31.38], [-9.84, 2.24, 30.29], [-8.07, 2.25, 28.97], [-8.97, 0.77, 27.66], [-9.9, 2.25, 26.64], [-10.76, 3.72, 43.03], [-12.5, 3.72, 40.77], [-11.61, 2.24, 39.66], [-10.73, 3.72, 38.37], [-12.49, 3.72, 37.07], [-11.6, 2.24, 35.97], [-10.71, 3.72, 33.67], [-11.6, 2.24, 31.38], [-12.5, 3.72, 30.29], [-10.74, 3.72, 29.01], [-11.63, 2.25, 27.73], [-12.51, 3.72, 26.64], [-13.41, 5.2, 43.03], [-15.15, 5.2, 40.77], [-14.26, 3.72, 39.66], [-13.38, 5.2, 38.37], [-15.14, 5.2, 37.07], [-14.25, 3.72, 35.97], [-13.36, 5.2, 33.67], [-14.25, 3.72, 31.38], [-15.14, 5.2, 30.28], [-13.39, 5.2, 28.99], [-14.27, 3.72, 27.65], [-15.16, 5.2, 26.55], [-10.76, 0.77, 43.03], [-12.5, 0.76, 40.77], [-11.61, 5.2, 39.66], [-10.73, 0.76, 38.37], [-12.49, 0.76, 37.07], [-11.6, 5.2, 35.97], [-10.71, 0.77, 33.67], [-11.6, 5.2, 31.38], [-12.5, 0.77, 30.28], [-10.73, 0.77, 29.01], [-11.62, 5.2, 27.73], [-12.48, 0.77, 26.64], [-13.41, 2.24, 43.03], [-15.15, 2.24, 40.77], [-14.26, 0.76, 39.66], [-13.38, 2.24, 38.37], [-15.14, 2.24, 37.07], [-14.25, 0.76, 35.97], [-13.36, 2.24, 33.67], [-14.25, 0.77, 31.38], [-15.14, 2.24, 30.28], [-13.39, 2.24, 28.99], [-14.27, 0.77, 27.63], [-15.16, 2.25, 26.55]], "largest_force_eV_per_A": 0.077}, "notes_on_the_results": {"warnings": ["The joined cell has rearranged, moving an atom of Te in ZrTe₃ by 1.6 Å, and another search could end elsewhere."]}, "run_times": ["structure search with the learned potential PET-MAD and D3 (208 atoms): 355 s on 16 vCPUs (AMD EPYC).", "r²SCAN+rVV10 relaxation of a slab in our DFT code, 3 runs (64 to 208 atoms): 237 to 1,538 s each on 16 vCPUs (AMD EPYC, Intel Xeon).", "r²SCAN+rVV10 single point of a slab in our DFT code (208 atoms): 272 s on 60 vCPUs (AMD EPYC).", "r²SCAN+rVV10 single point of a slab in our DFT code, 2 runs (64 to 144 atoms): 25 to 152 s each on 16 vCPUs (AMD EPYC, Intel Xeon)."]}